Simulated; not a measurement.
{"formula": "IOF3", "space_group": "P2_12_12_1", "property": "surface energy and band edges", "of": {"face": "(0 1 1)", "termination": "F, with F at 0.15 Å and F at 0.53 Å beneath it as cut"}, "method": {"name": "r²SCAN+rVV10 on a slab, with HSE06 for the band edges that are marked so", "program": "dft", "known_error": "In our tests on ten faces, ionisation energies were on average 0.4 eV off in HSE06 and 0.8 in r²SCAN, and up to 1.1 and 1.7 too low (MgO), and seven faces' affinities 0.3 and 0.4 eV off on average, and up to 0.9 and 1.2; the surface energy is untested."}, "notes": ["Layers, chains or molecules can stay where the learned potential left them, with forces under the limit, so the outer atoms' moves are unsure.", "The cut breaks no bond between nearest neighbours.", "The slab is bare and stoichiometric. A learned potential (PET-OMat) chose its cut and starting positions, from which r²SCAN+rVV10 relaxed it, with its middle held. A reconstruction may have been missed.", "The remaining notes are on the crystal's structure and ground state.", "The gap of a halide in r²SCAN+rVV10 is typically 25 to 35% too narrow, by our tests.", "With spin–orbit coupling a gap in r²SCAN+rVV10 is usually too narrow, so it needn't be nearer the real one than the gap without."], "caution": "The crystal's structure or ground state is in some doubt; see the notes after the results.", "structure": {"cell": {"a": 4.954, "b": 5.37, "c": 11.132}, "sites": [["I", "4a", 0.1563, 0.0667, 0.0903], ["O", "4a", 0.1854, 0.6578, 0.5315], ["F", "4a", 0.0335, 0.2813, 0.2197], ["F", "4a", 0.038, 0.0081, 0.6839], ["F", "4a", 0.1787, 0.1222, 0.4611]], "relaxed_in": "r²SCAN+rVV10", "starting_structure": "a calculated one from the Materials Project", "slab": {"atoms": 100, "thickness_A": 24.2, "surface_cell": {"a": 4.95, "b": 12.36, "gamma": 90.0}}}, "values": {"surface_energy_J_per_m2": 0.21, "ionisation_energy_eV": 8.4, "electron_affinity_eV": 4.43, "ionisation_energy_hse06_eV": 9.05, "electron_affinity_hse06_eV": 4.2, "gap_at_face_eV": 3.97, "tensile_surface_stress_averaged_over_directions_N_per_m": 0.0, "outer_atoms_move_out_from_slab_middle_A": {"F": 0.1}}, "ground_state": {"method": "r²SCAN+rVV10", "program": "dft", "energy_above_hull_meV_per_atom": 6, "magnetic_order": "none"}, "notes_on_the_results": {"notes": ["The values leave out spin–orbit coupling, which takes the crystal's gap from 3.97 to 3.65 eV, and can move both band edges.", "The remaining notes are on the crystal's structure and ground state.", "Learned potentials relaxed some other structures of this formula and put them higher, and DFT didn't calculate them, so one may still be lower."]}, "run_times": {"this_property": ["The learned potential PET-OMat, first guess at the structure, which DFT may not use (20 atoms): 18 s on 4 vCPUs (AMD EPYC).", "The learned potential PET-OMat, screening and relaxations of candidate slabs, 3 runs (at most 128 atoms): from 80 s (1 face) to 11 min (14 faces) on 16 vCPUs (AMD EPYC), summing to 15 min.", "r²SCAN+rVV10 relaxation in a fixed cell, 6 runs (cell with vacuum): from 48 s (40 atoms, 12 k-points, 7 steps) to 3.1 min (100 atoms, 8 k-points, 7 steps) on 16 vCPUs (Intel Xeon), summing to 8.6 min.", "r²SCAN+rVV10 single point, 9 runs (cell with vacuum): from 15 s (60 atoms, 3 k-points) to 96 s (100 atoms, 10 k-points) on 16 vCPUs, summing to 5.4 min.", "r²SCAN+rVV10 single point, 3 runs (20 atoms): from 20 s to 49 s (both of those: 50 k-points) on 4 vCPUs (Intel Xeon), summing to 1.8 min.", "r²SCAN+rVV10 single point with band energies, 3 runs (cell with vacuum): from 80 s (60 atoms, 10 k-points, bands at 18 k-points) to 3.7 min (100 atoms, 10 k-points, bands at 18 k-points) on 16 vCPUs (Intel Xeon), summing to 7.8 min.", "r²SCAN+rVV10 single point with band energies, 2 runs (20 atoms, bands at 1 k-point): 18 s (18 k-points) and 22 s (24 k-points) on 4 vCPUs (Intel Xeon).", "HSE06 single point with band energies (20 atoms, 18 k-points, bands at 2 k-points): 53 s on 16 vCPUs (Intel Xeon).", "HSE06 single point, 3 runs (cell with vacuum): from 53 s (40 atoms, 9 k-points) to 1.8 min (40 atoms, 6 k-points) on 16 vCPUs (Intel Xeon), summing to 4.1 min.", "Together these used 11 vCPU-hours.", "These runs were for 3 cuts of its faces together."]}}